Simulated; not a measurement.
{"material": "amorphous SiO₂/largely crystalline HfO₂ with an oxide layer of 75% Lu and 25% Ti", "family": "dipole layers between amorphous silica and largely crystalline hafnia", "design": {"dopant": "Lu", "codopant": "Ti", "share": 25}, "added_cations_1e14_per_cm2": {"Lu": 5.44, "Ti": 1.81}, "method": "Learned potentials made this structure. NEP89 quenched the two films, and PET-MAD relaxed them, and then, with every mass set to 25 u, melted the middle of the stack at 5000 K, held it at 3200 K for 4.5 ps, cooled it to 1400 K in 9 ps and then to 100 K, and relaxed it. r²SCAN at 500 eV (PAW, Γ point, dipole correction) then relaxed it for up to 12 steps, towards 0.12 eV/Å. Atoms tagged 0 stayed where the potentials put them, and those tagged 2 moved as one body. The undoped stacks' and crystalline oxides' values were calculated beforehand in the DFT code, with the same PAW files. A threshold shift is the vacuum step of a blank, which is the same stack with a layer of HfO₂, less this stack's.", "check_against_measurements": "This method missed its check: for six elements, differences between mean shifts were 0.32 V off, where 0.25 was allowed and predicting no change gives 0.44. That supports a large change's direction, and not its size. The other quantities are unchecked. No measured shift was compared for Lu. Measured with Ti alone, in other stacks: about +0.25 V for 1 nm of its oxide (Maeng et al., Applied Physics Letters 96, 082905, 2010).", "limits": "There is no silicon channel, gate metal or fixed charge, and the layer was put at the interface by hand. The potentials have no explicit long-range electrostatics. PET-MAD's energies favour large dipoles more than r²SCAN's do, so it probably exaggerates differences between layers. The slab's free faces can set its gap. The melt's height is fixed by an assumed volume for each oxide, which the added thickness mostly repeats.", "note": "This is one small glass. Its step scatters from glass to glass by 0.6 to 1.2 V, depending on the layer, so only the mean of many is a prediction. A state's shares are as the DFT code divides it among the atoms, and another division would give other shares.", "zero_of_the_shifts": "The blank only adds HfO₂ to HfO₂, which should shift nothing, yet its vacuum step lies 0.26 ± 0.05 V from that of the stack with no layer, for an unknown cause. So the zero of these shifts is unsure by about that much, and those from the blank were mostly more negative than the measured ones. This layer's mean shift is negative from the blank and positive from the stack with no layer, so the calculation doesn't show which way it moves a threshold.", "threshold_shift_of_all_cells_V": {"mean": -0.221, "standard_error": 0.071, "cells": 128, "mean_from_the_stack_with_no_layer": 0.044}, "r2SCAN": {"vacuum_step_hafnia_less_silica_eV": -1.78, "slab_gap_eV": 3.273, "highest_filled_state_shares": {"Si": 0.01, "O": 0.94, "Hf": 0.04, "Ti": 0.0, "Lu": 0.0}, "lowest_empty_state_shares": {"Si": 0.01, "O": 0.23, "Hf": 0.02, "Ti": 0.72, "Lu": 0.02}, "threshold_shift_V": -0.137, "largest_force_left_eV_per_angstrom": 0.11, "dopants": {"Lu": {"effective_coordination_number": 5.07, "oxygen_bond_angstrom": 2.199, "share_of_its_oxygens_on_Si": 0.6, "share_of_its_oxygens_on_Hf": 0.56}, "Ti": {"effective_coordination_number": 3.74, "oxygen_bond_angstrom": 1.82, "share_of_its_oxygens_on_Si": 0.5, "share_of_its_oxygens_on_Hf": 0.5}}, "Si_O_Si_bridges": 37, "oxygens_on_one_Si": 22, "O_O_bonds": 0}, "structure_from_the_learned_potentials": {"cell_angstrom": [10.5, 10.5, 29.0], "elements": "Si Si O O Si O Si O O O O O Si O O O Si O O O O Si O O Si O O O O O Si O O O O O O Si O O Si O O O Si O O O O O O Si O Si O O O Si O Si Si O Si Si Si Si Si O Si O Si O O O O Hf O Hf O O Hf O O Hf Hf Hf O Hf Hf O Hf O O O O O O O O Hf Hf O O O Hf Hf O Hf O O O O O Hf O O Hf Hf O O O Hf O O O O O Hf O O O Hf Hf O O O O Hf Hf Hf O O O O Ti O Lu O O O Ti O O Lu O Lu O O O Lu O O Lu Lu O", "tags": "111011001010100101001111001110011000111011100111001000000111101000000110222122221111121121111222212122212212221121122211112111211122212211212121111111111111111111111", "positions_angstrom": [[5.162, 5.406, 15.012], [0.692, 5.13, 11.424], [9.414, 7.518, 10.148], [8.092, 8.083, 7.818], [0.246, 2.961, 9.149], [8.355, 8.728, 12.391], [3.524, 4.917, 7.844], [3.116, 3.634, 6.9], [2.294, 8.844, 10.164], [4.098, 6.416, 5.352], [8.649, 0.108, 14.976], [0.769, 2.7, 5.923], [2.213, 10.398, 16.667], [2.774, 8.664, 6.322], [2.64, 6.227, 7.485], [7.762, 1.655, 9.668], [5.498, 5.743, 5.984], [0.383, 4.346, 10.006], [1.29, 6.825, 5.396], [4.812, 10.078, 5.916], [4.91, 8.996, 10.396], [4.417, 4.655, 10.59], [6.632, 7.629, 16.649], [5.892, 1.247, 11.984], [6.309, 0.128, 6.11], [5.06, 5.32, 7.491], [3.49, 0.652, 10.82], [4.304, 5.819, 11.643], [3.331, 4.553, 9.403], [6.863, 2.955, 7.553], [2.055, 2.389, 6.879], [5.215, 1.898, 9.394], [5.944, 9.164, 13.578], [10.346, 6.828, 7.737], [1.585, 2.335, 8.437], [8.13, 5.674, 8.831], [2.727, 1.294, 17.39], [8.964, 1.072, 10.56], [4.446, 3.211, 11.474], [6.619, 6.899, 5.928], [8.224, 7.378, 16.572], [10.298, 1.889, 10.248], [6.925, 6.782, 11.09], [3.594, 10.123, 8.351], [2.75, 7.057, 6.091], [7.719, 4.456, 11.526], [5.854, 4.67, 9.825], [9.247, 10.026, 10.195], [6.418, 1.572, 5.351], [9.166, 7.465, 5.496], [1.664, 4.174, 12.364], [3.431, 10.082, 6.745], [10.021, 4.987, 5.986], [7.791, 7.989, 6.211], [2.642, 0.963, 6.381], [6.151, 4.342, 5.377], [6.517, 0.387, 7.695], [1.781, 7.983, 11.42], [4.068, 4.353, 14.336], [3.6, 9.764, 9.913], [4.744, 1.654, 10.921], [9.66, 3.036, 7.906], [7.231, 5.398, 10.248], [9.029, 7.041, 8.658], [10.364, 6.546, 6.126], [6.956, 3.012, 5.92], [6.589, 1.735, 8.581], [8.534, 3.008, 5.524], [9.867, 3.431, 6.331], [1.534, 6.454, 10.987], [9.452, 8.778, 11.187], [7.341, 9.453, 5.658], [6.085, 7.345, 23.643], [8.477, 9.094, 21.636], [3.278, 0.344, 23.59], [1.11, 2.759, 17.168], [5.756, 2.095, 21.832], [9.894, 0.341, 22.121], [6.084, 0.345, 23.643], [3.228, 9.096, 21.633], [5.63, 4.087, 18.3], [9.736, 0.298, 20.026], [4.158, 5.722, 18.105], [5.793, 0.175, 18.33], [7.302, 0.201, 13.265], [7.229, 9.094, 23.22], [7.565, 3.503, 18.616], [8.891, 2.107, 19.425], [4.643, 7.345, 22.116], [2.87, 8.056, 12.65], [5.482, 7.331, 18.47], [0.402, 8.684, 11.918], [2.114, 3.488, 18.894], [5.756, 5.594, 21.831], [3.227, 2.096, 21.634], [0.836, 0.341, 23.646], [3.227, 5.598, 21.634], [2.07, 0.331, 19.788], [8.526, 3.845, 23.595], [8.613, 5.482, 19.411], [1.981, 5.592, 23.221], [6.085, 3.846, 23.645], [0.506, 9.093, 21.833], [9.743, 3.914, 20.006], [7.23, 5.594, 23.221], [1.98, 2.092, 23.221], [0.814, 0.549, 16.048], [7.23, 2.093, 23.221], [0.835, 3.842, 23.649], [3.276, 3.844, 23.589], [4.429, 9.039, 17.893], [4.339, 7.449, 20.061], [8.477, 2.096, 21.637], [10.016, 5.223, 15.746], [9.812, 2.056, 17.649], [3.277, 7.345, 23.592], [9.893, 7.342, 22.121], [4.644, 3.845, 22.117], [4.606, 0.282, 20.0], [8.993, 8.732, 17.223], [5.083, 2.136, 18.241], [2.814, 5.448, 19.547], [0.505, 5.592, 21.834], [1.468, 3.165, 15.221], [6.173, 0.242, 16.374], [9.361, 7.337, 19.885], [0.504, 2.093, 21.836], [2.777, 8.974, 19.464], [6.659, 5.82, 19.15], [0.542, 4.675, 17.281], [0.837, 7.342, 23.646], [1.982, 9.091, 23.22], [9.893, 3.842, 22.122], [6.372, 5.438, 13.879], [8.526, 7.345, 23.596], [8.526, 0.343, 23.594], [7.683, 0.666, 18.649], [8.66, 9.193, 19.449], [4.644, 0.346, 22.118], [3.275, 1.854, 19.495], [5.755, 9.095, 21.83], [8.95, 3.695, 15.405], [8.477, 5.596, 21.636], [4.391, 6.876, 15.134], [10.022, 9.737, 15.832], [8.737, 6.893, 15.101], [6.334, 3.443, 12.825], [6.906, 1.976, 14.233], [0.389, 8.582, 14.933], [6.752, 8.831, 19.158], [2.228, 4.302, 14.076], [9.991, 5.621, 12.387], [1.354, 5.801, 14.719], [7.93, 1.94, 16.062], [1.853, 7.155, 19.516], [5.226, 9.05, 15.556], [5.751, 4.654, 16.346], [8.808, 6.093, 17.413], [4.415, 3.915, 20.008], [8.175, 6.455, 12.89], [8.611, 1.124, 12.118], [1.741, 9.219, 17.66], [2.33, 7.768, 14.645], [5.15, 7.743, 11.966], [3.132, 9.697, 15.497]]}, "structure_after_r2SCAN": {"cell_angstrom": [10.5, 10.5, 29.0], "elements": "Si Si O O Si O Si O O O O O Si O O O Si O O O O Si O O Si O O O O O Si O O O O O O Si O O Si O O O Si O O O O O O Si O Si O O O Si O Si Si O Si Si Si Si Si O Si O Si O O O O Hf O Hf O O Hf O O Hf Hf Hf O Hf Hf O Hf O O O O O O O O Hf Hf O O O Hf Hf O Hf O O O O O Hf O O Hf Hf O O O Hf O O O O O Hf O O O Hf Hf O O O O Hf Hf Hf O O O O Ti O Lu O O O Ti O O Lu O Lu O O O Lu O O Lu Lu O", "tags": "111011001010100101001111001110011000111011100111001000000111101000000110222122221111121121111222212122212212221121122211112111211122212211212121111111111111111111111", "positions_angstrom": [[5.636, 5.086, 14.754], [0.843, 4.915, 11.441], [9.446, 7.462, 10.171], [8.092, 8.083, 7.818], [0.244, 2.948, 9.138], [8.515, 8.697, 12.342], [3.524, 4.917, 7.844], [3.116, 3.634, 6.9], [2.404, 8.624, 10.046], [4.098, 6.416, 5.352], [9.026, -0.094, 14.733], [0.769, 2.7, 5.923], [2.616, 10.073, 16.3], [2.774, 8.664, 6.322], [2.64, 6.227, 7.485], [7.784, 1.659, 9.641], [5.498, 5.743, 5.984], [0.347, 4.338, 9.986], [1.29, 6.825, 5.396], [4.812, 10.078, 5.916], [5.009, 8.874, 10.244], [4.448, 4.484, 10.61], [7.083, 7.202, 16.324], [5.938, 1.084, 11.976], [6.309, 0.128, 6.11], [5.06, 5.32, 7.491], [3.533, 0.458, 10.847], [4.333, 5.63, 11.693], [3.379, 4.523, 9.402], [6.863, 2.955, 7.553], [2.055, 2.389, 6.879], [5.222, 1.805, 9.416], [6.115, 8.923, 13.346], [10.346, 6.828, 7.737], [1.585, 2.335, 8.437], [8.13, 5.674, 8.831], [3.159, 0.946, 17.017], [8.982, 1.054, 10.515], [4.444, 3.037, 11.476], [6.619, 6.899, 5.928], [8.685, 7.008, 16.232], [10.316, 1.873, 10.242], [6.949, 6.668, 11.002], [3.594, 10.123, 8.351], [2.75, 7.057, 6.091], [8.006, 4.413, 11.356], [5.915, 4.469, 9.89], [9.302, 10.015, 10.127], [6.418, 1.572, 5.351], [9.166, 7.465, 5.496], [1.928, 3.862, 12.037], [3.431, 10.082, 6.745], [10.021, 4.987, 5.986], [7.791, 7.989, 6.211], [2.642, 0.963, 6.381], [6.151, 4.342, 5.377], [6.517, 0.387, 7.695], [1.862, 7.882, 11.361], [4.731, 3.933, 14.003], [3.662, 9.628, 9.86], [4.767, 1.486, 10.939], [9.66, 3.036, 7.906], [7.276, 5.287, 10.184], [9.029, 7.041, 8.658], [10.364, 6.546, 6.126], [6.956, 3.012, 5.92], [6.589, 1.735, 8.581], [8.534, 3.008, 5.524], [9.867, 3.431, 6.331], [1.499, 6.349, 11.067], [9.57, 8.788, 11.123], [7.341, 9.453, 5.658], [6.542, 6.936, 23.241], [8.934, 8.685, 21.233], [3.734, -0.065, 23.188], [1.599, 2.509, 16.665], [6.213, 1.686, 21.43], [10.351, -0.068, 21.719], [6.541, -0.064, 23.241], [3.685, 8.687, 21.231], [6.115, 3.66, 17.93], [10.221, -0.108, 19.624], [4.664, 5.311, 17.718], [6.272, -0.238, 17.944], [7.439, 0.001, 13.261], [7.686, 8.685, 22.818], [8.054, 2.997, 18.033], [9.404, 1.691, 19.01], [5.1, 6.936, 21.714], [3.012, 7.949, 12.522], [5.984, 6.893, 18.135], [0.537, 8.707, 11.8], [2.572, 3.164, 18.432], [6.213, 5.185, 21.429], [3.684, 1.687, 21.232], [1.292, -0.068, 23.244], [3.684, 5.189, 21.232], [2.534, -0.055, 19.404], [8.982, 3.436, 23.193], [9.131, 5.119, 18.974], [2.438, 5.183, 22.819], [6.542, 3.437, 23.242], [0.962, 8.684, 21.431], [10.182, 3.519, 19.594], [7.687, 5.185, 22.819], [2.437, 1.683, 22.819], [1.239, 0.208, 15.642], [7.686, 1.684, 22.819], [1.292, 3.434, 23.247], [3.733, 3.435, 23.187], [4.882, 8.59, 17.556], [4.786, 6.991, 19.681], [8.934, 1.687, 21.234], [10.472, 4.948, 15.018], [10.344, 1.722, 17.265], [3.734, 6.936, 23.19], [10.35, 6.933, 21.719], [5.101, 3.436, 21.715], [5.042, -0.123, 19.592], [9.419, 8.374, 16.878], [5.555, 1.713, 17.846], [3.31, 5.085, 19.146], [0.962, 5.183, 21.432], [2.215, 2.736, 14.74], [6.606, -0.251, 15.998], [9.844, 6.941, 19.492], [0.961, 1.684, 21.434], [3.255, 8.598, 19.061], [7.168, 5.357, 18.798], [1.033, 4.37, 16.59], [1.294, 6.933, 23.244], [2.439, 8.682, 22.818], [10.35, 3.433, 21.72], [6.848, 5.264, 13.674], [8.983, 6.936, 23.194], [8.983, -0.066, 23.192], [8.16, 0.246, 18.289], [9.125, 8.804, 19.051], [5.101, -0.063, 21.716], [3.714, 1.475, 19.064], [6.212, 8.686, 21.428], [9.492, 3.339, 14.935], [8.934, 5.188, 21.234], [4.765, 6.487, 14.899], [10.395, 9.459, 15.481], [9.13, 6.623, 14.728], [6.664, 3.167, 12.667], [7.143, 1.809, 14.196], [0.724, 8.194, 14.656], [7.218, 8.41, 18.806], [2.863, 3.919, 13.607], [10.282, 5.225, 12.672], [1.986, 5.377, 14.312], [8.414, 1.832, 15.86], [2.326, 6.77, 19.076], [5.559, 8.594, 15.319], [6.283, 4.31, 16.041], [9.3, 5.713, 17.003], [4.873, 3.494, 19.614], [8.416, 6.323, 12.628], [8.573, 1.116, 12.06], [2.174, 8.87, 17.284], [2.67, 7.405, 14.5], [5.211, 7.616, 11.82], [3.546, 9.354, 15.169]]}, "run_times": ["melt and quench of 2 cells with the learned potential PET-MAD, 64 runs (165 atoms): 2,186 to 5,502 s each on 4 vCPUs (AMD EPYC, Intel Xeon).", "r²SCAN relaxation, 128 runs (165 atoms): 105 to 862 s each on 16 vCPUs (AMD EPYC, Intel Xeon).", "HSE06 single point, 4 runs (165 atoms): 472 to 562 s each on 16 vCPUs (AMD EPYC)."]}